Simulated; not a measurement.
{"formula": "GdN", "space_group": "Fm-3m", "property": "relaxed structure and ground state", "method": {"name": "r²SCAN+D4", "program": "dft", "in_general": "The crystal is relaxed with density functional theory in a plane-wave PAW code, using r²SCAN+D4, with spin. That is r²SCAN, a meta-GGA functional, with the D4 correction for dispersion forces. DFT starts from a learned potential's guess (PET-MAD or PET-OMat) where that lies near the starting structure, and from the starting structure too where the guess goes far. A few collinear magnetic orders are tried wherever a moment survives, and the relaxation keeps the starting symmetry unless such an order lowers it. All this is at 0 K, for perfectly ordered crystals, without zero-point energy, spin–orbit coupling or a Hubbard U. D4 adds an attraction between pairs of atoms, whose strength goes by their elements, their numbers of neighbours and their estimated charges, and a term for triples. For many elements the pairs' strength can change abruptly with the number of neighbours, which put steps of up to 40 meV per atom in the energies of their measured crystals as we scaled the cells. Such steps turned up with Be, Na, Mg, K, Ca, Cr, Mn, Fe, Co, Ni, Rb, Sr, Tc, Ru, Pd, In, Sn, Cs, Ba, Eu, Re, Os, Tl and Pb, though seldom with some of them. Smaller ones, of up to about 7 meV per atom, also turned up with some of the other elements, most often Mo and W."}, "structure": {"cell": {"a": 4.959}, "sites": [["Gd", "4a", 0, 0, 0], ["N", "4b", 0.5, 0.5, 0.5]], "relaxed_in": "r²SCAN+D4", "starting_structure": "a measured one from the Crystallography Open Database", "before_relaxation": {"space_group": "Fm-3m", "cell": {"a": 4.999}, "sites": [["Gd", "4a", 0, 0, 0], ["N", "4b", 0.5, 0.5, 0.5]]}}, "values": {"volume_Å3_per_atom": 15.25, "density_g_per_cm3": 9.33, "formation_energy_eV_per_atom": -1.858, "band_gap_eV": 0.0, "magnetic_order": "ferromagnetic", "net_spin_moment_μB_per_formula_unit": 7.0, "largest_atomic_spin_moment_μB": 6.93}, "measured": ["Measured at an unlisted temperature: a = 4.999 Å (Wyckoff, Crystal Structures, volume 1, 1963; COD 9008638). The relaxed volume is 2.4% smaller."], "notes_on_the_results": {"notes": ["Relaxed GdN: space group Fm-3m, 2 atoms in the primitive cell, 15.25 Å³ per atom, 9.33 g/cm³", "Neighbours: Gd has 6 N at 2.48 Å and 12 Gd at 3.51 Å [GdN₆ octahedron]. N has 6 Gd at 2.48 Å.", "Formation energy: −1.858 eV per atom, from ferromagnetic hcp Gd (space group P6_3/mmc) and N₂ molecules.", "Magnetism: ferromagnetic, with a net moment of 7.00 μB per formula unit (μ₀M = 2.675 T). The pairs that N bridges at over 140° are Gd–N–Gd at 4.96 Å (180°). The moments within atomic spheres, whose radii are about 0.4 of each atom's shortest bond and so grow with it, are Gd 6.93, N −0.14 μB.", "This is the lowest state found from six collinear starts. On the structure relaxed from parallel spins, rougher runs with fewer k-points give the states these energies in meV per Gd, by the share of Gd–Gd pairs that are opposed: parallel, 0; 1/3 at 3.51 Å and 1/3 at 4.96 Å, +7.8; half at 3.51 Å and 2/3 at 4.96 Å, +11.3; half at 3.51 Å and all at 4.96 Å, +11.5. With each relaxed and with the full k-points, the best other state of short period lies 11.0 meV per Gd higher. An order that turns over less often, as with two layers up and two down, or unevenly, as with one spin in four, lies closer to parallel spins, at +7.1 meV per Gd with the full k-points, but isn't counted as the best other state. The gap depends on that small lead: on the k-points of the final runs in r²SCAN+D4, the opposed order at +11.0 meV per Gd has a gap of about 0.4 eV, where this one has none. The list leaves out further states, from +11.9 up.", "Band gap (r²SCAN+D4): none, as the valence and conduction bands overlap, by at least 0.48 eV. The density of states at the Fermi level, averaged over about 0.1 eV, is 0.03 per eV per atom. Its spin polarisation is 100%, in favour of the majority spin. It is a half-metal: the minority spin has a gap of 1.32 eV, with the Fermi level 0.92 eV above the gap's lower edge."]}, "run_times": {"this_calculation": ["r²SCAN+D4 single point, 7 runs (spin-polarised): from 2 s (2 atoms, 7×7×7 k-mesh) to 19 s (8 atoms, 432 k-points, light settings) on 4 vCPUs (AMD EPYC), summing to 78 s.", "r²SCAN+D4 single point (8 atoms, 2,048 k-points, spin-polarised): 24 s on 16 vCPUs (AMD EPYC).", "r²SCAN+D4 relaxation, 3 runs (2 atoms, spin-polarised): from 17 s (14×14×14 k-mesh, 5 steps) to 25 s (8,192 k-points, 4 steps) on 4 vCPUs (AMD EPYC), summing to 59 s.", "r²SCAN+D4 relaxation, 2 runs (spin-polarised, 5 steps): 72 s (4 atoms, 4,096 k-points) and 4.4 min (8 atoms, 2,048 k-points) on 16 vCPUs.", "r²SCAN+D4 single point with band energies, 5 runs (2 atoms, 8,192 k-points, spin-polarised): from 11 s (bands at 8 k-points) to 19 s (bands at 693 k-points) on 4 vCPUs (AMD EPYC), summing to 70 s.", "Together these used 1.8 vCPU-hours."]}}